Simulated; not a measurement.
{"formula": "LiBa2AsO", "space_group": "P2_1/m", "property": "relaxed structure and formation energy", "method": {"name": "r²SCAN+rVV10", "program": "dft"}, "notes": ["A learned potential took the relaxation's first steps, and DFT finished it. No distortion of lower symmetry was looked for, except any that an order of spins or orbitals brings, so the crystal may be unstable against one.", "The hull is built from a list of measured and predicted phases of these elements, in the same method. Most of those were relaxed by a learned potential and then loosely by DFT, which in a few left the potential's cell as it was.", "A label such as Ba1 counts that element's sites, in the structure's order.", "The formation energy is relative to bcc Li, bcc Ba, grey As and O₂ molecules.", "Our list of phases has no other structure of this formula, so none was compared.", "The gap in r²SCAN+rVV10 is typically 20 to 30% too narrow, by our tests."], "structure": {"cell": {"a": 6.961, "b": 4.332, "c": 8.576, "beta": 107.48}, "sites": [["Li", "2e", 0.0537, 0.25, 0.2497], ["Ba", "2e", 0.6893, 0.25, 0.8867], ["Ba", "2e", 0.7151, 0.25, 0.4601], ["As", "2e", 0.1578, 0.25, 0.8002], ["O", "2e", 0.3322, 0.25, 0.3352]], "relaxed_in": "r²SCAN+rVV10", "before_relaxation": {"source": "a calculated one from the Alexandria database", "space_group": "P2_1/m", "cell": {"a": 7.069, "b": 4.379, "c": 8.731, "beta": 107.43}, "sites": [["Li", "2e", 0.053, 0.25, 0.252], ["Ba", "2e", 0.6937, 0.25, 0.8901], ["Ba", "2e", 0.7144, 0.25, 0.458], ["As", "2e", 0.1579, 0.25, 0.7992], ["O", "2e", 0.3322, 0.25, 0.334]]}}, "values": {"formation_energy_eV_per_atom": -1.84, "energy_above_hull_meV_per_atom": 26, "cohesive_energy_eV_per_atom": 4.24, "band_gap_eV": 1.18, "gap_is_direct": false, "least_direct_gap_eV": 1.2, "density_g_per_cm3": 5.01, "volume_Å3_per_atom": 24.67, "magnetic_order": "none", "dimensions_of_bonding": 3, "is_polar": false, "nearest_neighbours_Å": {"Li–O": 1.86, "Ba–O": 2.56, "Li–As": 2.58}, "neighbours": {"Li": "1 O at 1.86 Å and 2 As at 2.58 Å [LiOAs₂ trigonal plane]", "Ba1": "2 O at 2.86 Å (99° apart), 3 Li (2 at 3.24 and 1 at 3.37 Å) and 4 As (2 at 3.36, 1 at 3.55 and 1 at 3.56 Å) [BaO₂As₄ octahedron, angles 74 to 103°]", "Ba2": "3 O (1 at 2.56 and 2 at 2.87 Å), 3 Li (2 at 3.33 and 1 at 3.37 Å) and 3 As (2 at 3.41 and 1 at 3.55 Å) [BaO₃As₃ octahedron, uneven bonds, angles 74 to 102°]", "As": "2 Li at 2.58 Å (114° apart) and 7 Ba at 3.36 to 3.56 Å", "O": "1 Li at 1.86 Å and 5 Ba (1 at 2.56, 2 at 2.86 and 2 at 2.87 Å)"}, "shortest_distances_of_other_pairs_Å": {"Ba–Ba": 3.72}, "lowest_mixture_of_other_formulas": [{"formula": "Ba4As2O", "space_group": "I4mm", "share_of_atoms": 0.7, "formation_energy_eV_per_atom": -1.807, "structure_is_by_analogy": true}, {"formula": "Li2O", "space_group": "Fm-3m", "share_of_atoms": 0.3, "formation_energy_eV_per_atom": -2.005, "structure_is_from": "the Materials Project"}], "energy_above_that_mixture_meV_per_atom": 26}, "notes_on_the_results": {"notes": ["Through its 2 As and 1 O, Li shares edges with 6 Ba, and corners with 2 Li (Li–As–Li 114°) and 7 Ba. Through its 4 As and 2 O, Ba1 shares a face with 1 Ba, edges with 3 Li and 9 Ba, and corners with 4 Li and 11 Ba (Ba–O/As–Ba 125 to 171°). Through its 3 As and 3 O, Ba2 shares a face with 1 Ba, edges with 3 Li and 9 Ba, and corners with 3 Li and 9 Ba (Ba–O/As–Ba 125 to 171°).", "No moments survive from a start with parallel spins.", "The band gap is indirect, from a point near k = (0.2, 0, −0.01) to Γ. At their nearest, the two edges' k-points lie 0.19 Å⁻¹ apart. The least direct gap lies at Γ. Here k is in the reciprocal axes of the conventional cell."], "on_the_method": {"known_error": "On compounds with a large volume per atom in our tests, it missed measured formation enthalpies by 0.06 eV per atom and volumes by 1.7% on average. Its competing phases and elements may have used any of our builds. Put on one zero, their energies agreed within 0.13 meV per atom in nine of ten, but about one magnetic run in fifty ended in another state."}}, "run_times": {"relaxation_and_ground_state": ["The learned potential PET-MAD, first guess at the structure, which DFT may not use (10 atoms): 12 s on 4 vCPUs (AMD EPYC).", "r²SCAN+rVV10 single point, 2 runs (10 atoms): 9 s (144 k-points) and 13 s (36 k-points, spin-polarised) on 4 vCPUs (AMD EPYC).", "r²SCAN+rVV10 relaxation (10 atoms, 36 k-points, 5 steps): 18 s on 16 vCPUs (AMD EPYC).", "r²SCAN+rVV10 single point with band energies (10 atoms, 36 k-points, bands at 97 k-points): 11 s on 16 vCPUs (Intel Xeon).", "r²SCAN+rVV10 single point with band energies (10 atoms, 36 k-points, bands at 16 k-points): 5 s on 4 vCPUs (AMD EPYC).", "Together these used 10 vCPU-minutes."]}}